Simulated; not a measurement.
{"formula": "Ca2Pd3PtSn4", "space_group": "P-4m2", "property": "orbital make-up of the electronic states", "method": {"name": "r²SCAN, with Löwdin's projections of the states", "program": "our DFT code", "known_error": "In our tests on 61 crystals, our DFT code and VASP agreed within 0.05 eV on a centre and 1 point on a share nine times in ten, but another choice of orbitals often changes a share by 10 to 60% of itself, and typically moves a centre by 0.1 eV, or by 0.3 for an early metal's d and 0.7 for a metal's p."}, "notes": ["Our DFT code projects the states on free atoms' orbitals, made orthogonal by Löwdin's method, and our own script averages over energy, so counts and shares are approximate.", "A shell's centre is the mean energy of the middle 80% of its filled states, over all its element's atoms, and its marks are the means around their 10% and 90% points. Its count includes its share of the bonds, so a formally empty shell has one too.", "Energies are from the Fermi level, and states are counted down to −12 eV, or −17 for Sn 5s and Sn 5p. A shell may have gaps between its marks, so its centre is a mean and needn't be a level. Weight in a distant band can pull a mark far out, and the centre too.", "Densities of states are of both spins, and are converged to about 5%, except beside narrow peaks and in dips. Those at the Fermi level are averaged over about 0.1 eV, so beside a steep edge they take in its tail.", "The rest of the states lies in shells that aren't named, such as most elements' outer s, or in no orbital, as between the atoms. Most metals' empty p shells aren't projected on, so their neighbours' counts and shares take in part of that weight.", "The empty d shell of Ca is projected on for the shares, and not for the counts.", "The d shell of Ca is wide enough to take in part of the neighbours' states, so its weight at the Fermi level can be too high.", "These states are calculated without spin–orbit coupling, which would split Pt 5d and Sn 5p."], "values": {"filled_shells": {"Pd 4d": {"electrons_per_atom": 9.4, "centre_eV": -3.42, "lower_mark_eV": -4.7, "upper_mark_eV": -2.0}, "Pt 5d": {"electrons_per_atom": 9.1, "centre_eV": -3.42, "lower_mark_eV": -4.9, "upper_mark_eV": -1.9}, "Sn 5s": {"electrons_per_atom": 1.5, "centre_eV": -7.69, "lower_mark_eV": -9.6, "upper_mark_eV": -2.1}, "Sn 5p": {"electrons_per_atom": 3.0, "centre_eV": -3.08, "lower_mark_eV": -5.9, "upper_mark_eV": -0.5}}, "states_at_the_fermi_level_per_eV_per_atom": 0.41, "mean_states_per_eV_per_atom_in_ranges_from_the_fermi_level": {"−1.5 to 0 eV": 0.47, "−0.3 to 0 eV": 0.46, "0 to 0.3 eV": 0.4, "0 to 1.5 eV": 0.39}, "shares_at_the_fermi_level_percent": {"Sn 5p": 45, "Ca 3d": 16, "Pd 4d": 16, "Pt 5d": 8, "Sn 5s": 5, "the rest": 9}, "states_at_the_fermi_level_per_eV_per_atom_of_its_element": {"Ca 3d": 0.34, "Pd 4d": 0.22, "Pt 5d": 0.34, "Sn 5s": 0.053, "Sn 5p": 0.47}}, "structure": {"cell": {"a": 4.523, "c": 10.898}, "sites": [["Ca", "2g", 0, 0.5, 0.2418], ["Pd", "1a", 0, 0, 0], ["Pd", "2g", 0, 0.5, 0.6346], ["Pt", "1b", 0.5, 0.5, 0], ["Sn", "1c", 0.5, 0.5, 0.5], ["Sn", "1d", 0, 0, 0.5], ["Sn", "2g", 0, 0.5, 0.8735]], "relaxed_in": "r²SCAN", "starting_structure": "a calculated one from the Alexandria database"}, "ground_state": {"method": "r²SCAN", "program": "our DFT code", "energy_above_hull_meV_per_atom": 39, "magnetic_order": "none"}, "notes_on_the_results": {"notes": ["Within 1.5 eV of the Fermi level the density of states, per eV and atom and averaged over about 0.1 eV, is highest (0.57) at −0.70 eV. Within 1.5 eV of the Fermi level it is lowest (0.31) at +1.35 eV."]}, "run_times": {"this_property": ["Our DFT code, r²SCAN single point with density of states, 2 runs (10 atoms, 256 k-points, 1,350-point k-mesh for the density of states): 32 to 37 s each on 16 vCPUs (AMD EPYC).", "Of these, the runs added for the analysis of the shells (methods run: r²SCAN) used 8.5 vCPU-minutes.", "Of these, the runs added for the analysis of the Fermi level (methods run: r²SCAN) used 9.9 vCPU-minutes.", "A calculation may also rest on runs that weren't added for it."]}}